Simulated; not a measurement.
{"formula": "Ca2PdO4", "space_group": "Pbam", "property": "point defect", "of": {"defect": "La on Ca's site"}, "method": {"name": "r²SCAN supercell at one k-point, searched from several starting structures in PBEsol, relaxed in VASP, given its energies by single points in our DFT code, corrected for its size, and set against HSE06's band edges", "program": "VASP 6.6.1 for the supercells' structures, with our DFT code for their energies, our DFT code for the band edges and the permittivity, and pydefect 0.10.1 for the correction", "known_error": "Twenty donors' levels were 0.15 eV from measured ones on average, but the seven deeper than 0.1 eV were 0.4 off and the worst 1.4; formation energies were 0.5 eV off for Schottky and Frenkel pairs, nearly all in halides, and a like calculation of neutral oxygen vacancies was 0.8 eV off. All those tests but the oxygen vacancies' had VASP's energies for the supercells, and not our DFT code's. The cells weren't relaxed again in our DFT code, which would usually change the energies only slightly. A capture's relaxation and emission peak are more sensitive to that."}, "notes": ["Charges from +1 to −1 were calculated, in a supercell of 84 atoms whose images lie 11.0 Å apart. There, at one mean-value k-point, away from Γ, VASP relaxed eleven defect structures with PBEsol, and then, with r²SCAN, the best at each charge that the defect held. A relaxation stops, often at its first step in the second functional, once it is predicted to gain under 4 meV more in the first or 8 meV in the second, and that gain is counted. One that runs out of steps may have up to 50 meV left. The size correction (after Kumagai and Oba) uses a static permittivity of 11.3 to 13.7 by axis.", "Only the nearest neighbours are listed, so longer bonds may be left out. In such a compound of Pd, HSE06's gap may be too wide as well as too narrow, and the levels' depths err with it. The edges' error also passes into the formation energies of charged states, and of those with a shallow or localised carrier."], "caution": "Some of these results are doubtful; see the notes after them.", "structure": {"cell": {"a": 5.756, "b": 9.422, "c": 3.204}, "sites": [["Ca", "4g", 0.0825, 0.3151, 0], ["Pd", "2b", 0, 0, 0.5], ["O", "4g", 0.213, 0.0488, 0], ["O", "4h", 0.1334, 0.8029, 0.5]], "relaxed_in": "r²SCAN", "starting_structure": "a calculated one from the Open Quantum Materials Database"}, "values": {"host_band_gap_eV": 2.44, "stable_charges": [1, 0], "further_charges_may_be_stable": true, "transition_levels": [{"charges": "+1/0", "above_valence_band_eV": 1.7, "below_conduction_band_eV": 0.74, "kind": "electron localised at the defect"}], "formation_energy_with_fermi_level_at_valence_band_top_eV": {"+1": -0.65, "0": 1.05}, "formation_energy_with_fermi_level_in_mid_gap_eV": 0.57, "growth_for_these_energies": {"chemical_potentials_from_elements_at_0_K_eV": {"La": -8.51, "Ca": -5.9}, "in_equilibrium_with": ["solid Ca₄PdO₆ from the Materials Project", "solid CaPd₃O₄ from the Materials Project", "solid CaLa₂PdO₆ from Alexandria"]}, "unpaired_electrons": {"+1": 0, "0": 1}, "capture_of_a_carrier": {"charge_before": 0, "captures": "hole", "zero_phonon_line_eV": 1.7, "relaxation_energy_eV": 0.67, "mean_phonon_energy_meV": 47, "huang_rhys_factor": 14.2, "classical_barrier_to_nonradiative_capture_eV": 0.4, "emission_peak_if_radiative_eV": 1.03, "emission_width_at_300_K_eV": 0.49}}, "ground_state": {"method": "r²SCAN", "program": "our DFT code", "energy_above_hull_meV_per_atom": 0, "magnetic_order": "none"}, "notes_on_the_results": {"notes": ["Aligned by the mean electrostatic potential, HSE06's valence-band top lies 0.99 eV below r²SCAN's, and its conduction-band bottom 0.42 eV above r²SCAN's, whose gap is 1.03 eV with the supercell's settings. Unless it is said below, a deep level stays put while those edges move, so its depth changes by that edge's shift.", "The formation energies and levels are from single points in our DFT code with r²SCAN, at the same k-point, on the structures that VASP relaxed: the perfect cell's and the defect's at charges of +1, 0 and −1, and also as the trapped electron distorts it. The elements' energies are our DFT code's too, as the chemical potentials are. The structures, the spins, the orbitals that decide which states count and the relaxation that follows a capture are VASP's. So are r²SCAN's own gap and band edges above, and the energy by which the perfect crystal traps a carrier, which therefore compares only roughly with the energies here.", "At the level (+1/0) the electron is localised on a single Pd (one with 6 O neighbours). Its energy is taken from the orbital that it fills, in the distorted cell with that orbital empty, since r²SCAN would spread it out, and moves with the conduction-band bottom from r²SCAN to HSE06. It isn't known whether the defect can turn negative, since no starting structure put a second electron into the first one's distortion.", "At a charge of +1, it has 7 O at 2.35 to 2.72 Å, where Ca had 7 O at 2.29 to 2.62 Å. At a charge of 0 the defect has the localised electron. 48% of its orbital is on one Pd, with 42% in all on four O nearby. The Pd's 6 bonds to O, of 1.99 to 2.08 Å, lengthen by between 0.00 and 0.17 Å.", "By these energies the crystal can't form from O₂ at 1000 K and 1 bar (−1.10 eV for O), so the growth that needs the least of that gas is taken, whether or not it is the best.", "At a charge of 0 the defect can capture a hole from the valence-band top, which frees 1.70 eV. The atoms then move, by 1.7 amu^½ Å in mass-weighted distance, and give 0.67 eV to phonons, so the emission peaks at 1.03 eV. Of that relaxation, 0.17 eV is the correction for the cell's size, mostly for the ions' polarisation beyond it. The motion and its forces are only those within the cell. By the forces that set off that motion, the phonons' mean energy is 47 meV, and so the Huang–Rhys factor is 14. That makes the band 0.42 eV wide at half its height in the cold, and 0.49 eV at 300 K. The two states' parabolas cross 0.40 eV up, which is the classical barrier to capture without light. Any error in HSE06's gap passes into these energies. Stiff modes rule the phonons' mean energy, so the Huang–Rhys factor is a lower bound. In our tests in GaN, this method's emission peaks were 0.15 to 0.9 eV too low.", "Where La has a partly filled d or f shell, its levels are less sure, since r²SCAN misplaces such a shell. At a charge of −1 the extra electrons spread widely from each of the search's usual starting structures that settled in PBEsol, whose conduction band lies too low. A DX centre isn't ruled out.", "These further numbers aren't settled. A state at a charge of −1 isn't counted, since this method can't put a further, loosely held electron on the same footing as the trapped first one. If it is counted, then by r²SCAN's own states, at +1, 0 and −1, without the trapped one, (0/−1) lies 0.13 eV below the conduction-band bottom. A carrier in a wide orbital is counted from its band edge there, and moves with it from r²SCAN to HSE06. The energy of so spread an electron depends on the cell. At its one k-point, the perfect crystal's lowest empty level lies 0.18 eV above the conduction-band bottom.", "By this method an electron also traps itself in the perfect crystal, by 0.42 eV, so no more than the rest of its depth binds it to the defect.", "With the Fermi level less than 0.65 eV above the valence-band top its energy is below zero, so it would form until it had pushed the Fermi level back.", "The remaining notes are on the crystal's structure and ground state.", "In our tests on compounds of Rh, Ir, Pd, Pt or Au with oxygen or a halogen, so narrow a gap in r²SCAN was typically 45 to 65% narrower than HSE06's, which may itself be too wide."]}, "run_times": {"this_property": ["Our DFT code, r²SCAN single point (14 atoms, 60 k-points): 8 s on 4 vCPUs (AMD EPYC).", "Our DFT code, HSE06 single point with band energies (14 atoms, 135 k-points, bands at 3 k-points): 88 s on 16 vCPUs (AMD EPYC).", "Our DFT code, r²SCAN single point with band energies (14 atoms, 135 k-points, bands at 4 k-points): 10 s on 4 vCPUs (AMD EPYC).", "Our DFT code, r²SCAN DFPT Γ-point phonons, permittivity and Born charges with their ground state (14 atoms, 120 k-points, further k-points of its own for the field's response): 54 s on 16 vCPUs (AMD EPYC).", "pydefect, finite-size charge corrections, 18 runs: 2 to 3 s each on 4 vCPUs, summing to 37 s.", "Our DFT code, r²SCAN single point, 5 runs (84 atoms, 1 k-point): from 29 s to 61 s (spin-polarised) on 4 vCPUs (Intel Xeon), summing to 3.6 min.", "Our DFT code, r²SCAN single point with band energies (14 atoms, 135 k-points, bands at 16 k-points): 17 s on 4 vCPUs (Intel Xeon).", "Its runs, timed or not, include those on the perfect crystal, and any on an element, but not those behind its hull of competing phases."]}}